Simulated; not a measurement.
{"material": "amorphous Pb₂₉Zn₁₇La₁₀Te₄₄ oxide", "nominal_atomic_percent": {"La": 4.02, "O": 59.84, "Pb": 11.65, "Te": 17.67, "Zn": 6.83}, "how_its_cells_were_made": "The learned potential PET-MAD-S 1.6 cooled 6 melts of about 102 atoms (starting temperature 3600 to 4200 K) at 79 to 92 K/ps, with its pressure corrected to DFT's, to 45% of their starting temperature, and then to 300 K in a few ps. VASP, in r²SCAN+rVV10 without spin, then relaxed each glass's atoms and volume at 0 K. Springs kept the hot anions from pairing. So fast a quench leaves more disorder than a real glass has, and the composition may really crystallise or unmix.", "cell": "Number 6 of 6. One cell's values scatter about the glass's.", "atoms_in_the_cell": {"La": 4, "O": 61, "Pb": 12, "Te": 18, "Zn": 7}, "structure": {"method": "A learned potential's quench, last relaxed in r²SCAN+rVV10 by our DFT code.", "cubic_cell_side_angstrom": 12.024, "positions_angstrom": {"La": [[6.29, 11.87, 3.85], [3.01, 6.26, 3.51], [0.17, 2.1, 0.41], [7.91, 11.04, 7.51]], "O": [[2.26, 0.65, 7.22], [5.48, 6.22, 3.23], [6.3, 9.12, 8.72], [1.43, 7.32, 10.34], [11.32, 2.16, 10.16], [6.93, 4.83, 5.19], [5.14, 2.45, 10.82], [5.41, 1.72, 7.96], [1.36, 4.36, 11.74], [6.6, 11.63, 9.49], [11.08, 2.09, 2.74], [9.47, 10.07, 0.99], [6.79, 9.49, 3.08], [3.72, 5.09, 10.43], [3.4, 4.01, 3.5], [11.34, 6.85, 1.0], [3.58, 5.99, 5.82], [10.11, 0.63, 0.55], [9.75, 11.71, 5.85], [2.37, 9.58, 0.53], [2.13, 1.53, 11.23], [8.48, 7.65, 1.92], [9.38, 0.59, 8.68], [11.59, 9.57, 5.61], [4.26, 10.46, 4.67], [4.63, 11.19, 2.07], [4.84, 4.28, 7.68], [11.22, 6.93, 7.73], [9.43, 9.16, 7.69], [6.22, 3.27, 2.98], [10.8, 7.7, 3.64], [7.5, 0.34, 0.34], [4.69, 8.2, 11.04], [0.41, 10.69, 10.75], [1.44, 7.72, 4.58], [8.48, 0.77, 3.27], [7.18, 9.56, 11.37], [7.58, 3.33, 7.36], [3.45, 0.1, 9.48], [6.23, 5.5, 0.62], [7.1, 1.15, 5.86], [2.46, 2.84, 8.84], [0.58, 5.04, 2.87], [4.24, 1.34, 4.25], [8.49, 6.6, 7.42], [8.83, 6.16, 11.56], [3.08, 6.34, 0.87], [4.05, 6.86, 8.38], [0.33, 0.22, 5.1], [1.96, 2.09, 2.4], [10.8, 4.19, 0.82], [11.49, 1.44, 7.27], [11.8, 4.04, 7.93], [6.87, 10.46, 5.63], [10.16, 4.73, 5.67], [3.9, 8.49, 2.81], [0.73, 11.75, 1.33], [6.69, 5.67, 9.86], [8.01, 7.71, 4.69], [10.52, 8.14, 10.68], [0.65, 3.34, 5.33]], "Pb": [[11.35, 5.83, 10.91], [4.13, 0.6, 11.69], [2.03, 5.66, 8.86], [0.07, 8.87, 9.25], [8.61, 2.14, 1.55], [10.89, 11.92, 2.91], [5.77, 8.64, 5.12], [5.89, 7.94, 1.33], [4.23, 11.75, 7.35], [8.33, 7.77, 9.6], [7.04, 1.74, 9.91], [9.23, 1.86, 5.1]], "Te": [[5.69, 9.98, 10.28], [9.88, 7.64, 6.61], [5.01, 6.03, 6.98], [3.85, 2.38, 2.76], [3.33, 10.28, 3.03], [0.18, 8.88, 3.94], [11.93, 4.89, 6.29], [8.61, 8.87, 3.36], [3.14, 4.59, 0.16], [11.48, 11.44, 6.55], [6.9, 4.99, 3.3], [0.55, 10.09, 0.47], [6.05, 2.7, 6.44], [10.88, 5.46, 2.22], [1.82, 1.12, 9.3], [8.95, 11.32, 11.72], [7.45, 4.89, 11.4], [10.32, 2.25, 8.6]], "Zn": [[9.75, 8.09, 0.46], [8.38, 4.9, 6.54], [1.26, 1.77, 6.13], [0.63, 3.09, 3.41], [4.3, 3.17, 9.26], [5.03, 6.61, 10.09], [2.79, 7.92, 11.6]]}}, "density": {"method": "The volume that VASP's r²SCAN+rVV10 gave after the learned potential's quench.", "known_error": "It was 4% from the measured density (root mean square) in 45 oxide glasses and dense films.", "g_per_cm3": 6.47}, "thermal_conductivity": {"method": "Calculated by the harmonic theory of Allen and Feldman, in r²SCAN+rVV10 without spin, by our plane-wave PAW DFT code. That relaxed the cell's atoms again at its volume, to 0.003 eV/Å, and found its force constants by perturbation theory, at 500 eV and Γ. They were interpolated to 4×4×4 wavevectors, with the long-ranged forces of the Born charges. A mode's diffusivity sums its couplings to the others by the heat flux, and we gave that sum's delta function a Gaussian's standard deviation of 0.72 meV, which is four spacings of the lower half of the modes. The modes have Bose–Einstein statistics, and the structure is frozen at every temperature. Anharmonicity, the long free paths of sound waves, any electrons' heat and a film's interfaces are left out.", "known_error": "It usually reads low, and it failed its check on films. For about 55 bulk oxide glasses at room temperature, it gave a median 0.8 of the measured value, and 0.65 to 1.1 for eight in ten. About a quarter of those were measured as diffusivities, which we multiplied by our own heat capacities. For 19 oxide and nitride films the median was 0.8 too, but that range was 0.5 to 1.6, and it predicted the changes between one laboratory's films no better than assuming none. In–Zn and In–Ga–Zn oxides read 0.45 to 0.75, and no oxide of Hf or Zr could be checked. Other temperatures are nearly unchecked, and the cold values can be much lower still, as Si₃N₄'s was at 100 K.", "at_300_k_w_per_m_k": 0.421, "along_x_y_and_z_at_300_k_w_per_m_k": [0.387, 0.455, 0.42], "by_temperature_w_per_m_k": {"100 K": 0.278, "150 K": 0.337, "200 K": 0.376, "250 K": 0.402, "300 K": 0.421, "400 K": 0.444, "500 K": 0.456, "600 K": 0.464}}, "dielectric_response": {"method": "Perturbation theory in r²SCAN+rVV10 by our DFT code, on a shifted 2×2×2 mesh, with the ions' part from the harmonic modes at Γ. One soft mode can dominate that part in a cell.", "known_error": "These weren't themselves checked against measurements. In 356 oxide cells both constants were a median 2% above those of a method in VASP, whose static constant erred by about 25% against measured oxides. That one was 1.6 to 1.8 times too high for five of nine films with much La or Zr, and only 0.4 to 0.6 of the four highest measured constants, those of Nb₂O₅, SrTa₂O₆, LaLuO₃ and a bismuth borate.", "electronic_dielectric_constant": 4.42, "static_dielectric_constant": 21.4, "mean_born_charges_e": {"La": 4.57, "O": -2.17, "Pb": 2.95, "Te": 3.48, "Zn": 2.25}}, "run_times": ["r²SCAN+rVV10 relaxation, perturbation theory with a field and Allen–Feldman sums in our DFT code (102 atoms): 859 s on 16 vCPUs (AMD EPYC)."]}